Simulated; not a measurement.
{"formula": "TiRuRh2", "space_group": "P4/mmm", "property": "optical response and colour of a metal", "method": {"name": "r²SCAN", "program": "dft", "known_error": "In our tests on 21 metals, its reflectance near 633 nm missed the measured one by 4 percentage points in the median, but by 19 to 28 in copper, TiN and AuAl₂, and in an earlier test by 38 in VN."}, "notes": ["The spectrum is that of independent particles, without local fields or spin–orbit coupling. The free electrons' damping isn't calculated, but taken as 0.1 eV. The transitions between bands are smeared by 0.1 eV, and their lifetimes, which would smooth peaks and dips, are left out.", "A reflectance is a flat surface's at normal incidence, and the colour is that of its mirror reflection in daylight. They and ε are means over polarisations. The film is free-standing and has that mean ε, and the sunlight is AM1.5G. The sphere is far smaller than the wavelength, and a value for a range is a mean over photon energy. The dip is the lowest clear local minimum from 390 to 750 nm, and its place is only rough.", "The lowest plasmon is taken as the first energy at which ε₁ rises through zero with an ε₂ under 2, or under 5 if that zero is sharp. The strongest peak of energy loss can lie far higher. Over 8 eV ε₁ often grazes zero, so the plasmon can be many eV wide, and another zero could have counted. Its energy hasn't been tested against measurement."], "values": {"unscreened_plasma_energy_of_free_electrons_eV": 6.58, "least_unscreened_plasma_energy_over_polarisations_eV": 6.37, "polarisation_of_plasmon_and_onset": "none, as they are those of the mean ε", "lowest_plasmon_eV": 9.8, "interband_onset_eV": null, "reflectance_percent": {"450 nm": 68, "550 nm": 66, "633 nm": 64, "650 nm": 63}, "permittivity_at_633_nm": {"ε1": 0.92, "ε2": 42}, "dip_in_reflectance": {"wavelength_nm": 660, "reflectance_percent": 63}, "interband_ε2": {"0.5 eV": 73, "0.75 eV": 45, "1 eV": 37, "1.25 eV": 55, "1.5 eV": 43, "2 eV": 43, "3 eV": 28, "5 eV": 7.7}, "colour_CIELAB": {"L*": 85, "a*": -1, "b*": -2, "C*": 2}, "sunlight_absorbed_by_an_opaque_piece_percent": 31, "daylight_through_a_10_nm_film_percent": 9, "width_of_hyperbolic_range_eV": 0.0, "absorption_of_a_small_sphere_in_water_um2_per_um3": {"400 to 700 nm": 7.0, "700 to 1350 nm": 3.1}, "mean_interband_ε2_from_800_to_2500_nm": 47}, "structure": {"cell": {"a": 3.826, "c": 3.813}, "sites": [["Ti", "1a", 0, 0, 0], ["Ru", "1c", 0.5, 0.5, 0], ["Rh", "2e", 0, 0.5, 0.5]], "relaxed_in": "r²SCAN", "starting_structure": "a calculated one from the Alexandria database"}, "ground_state": {"method": "r²SCAN", "program": "dft", "energy_above_hull_meV_per_atom": 80, "magnetic_order": "none"}, "notes_on_the_results": {"notes": ["The free electrons' plasma energy is 6.58 eV (6.4 across c and 7.0 along c). The mean ε₁ first rises through zero at 1.05 eV, but with an ε₂ of 44 that is too damped to count as a plasmon. The lowest zero that is sharp, or has little loss, is the plasmon at 9.80 eV.", "Up to 8 eV, the mean ε₂ of the transitions between bands has a local peak of 55 at 1.2 eV. It is already over 1 at 0.3 eV, the lowest energy that is looked at, so no onset is given. A clear window, in which it stays under 1 just above the plasmon, is looked for only where the plasmon lies under 5 eV.", "At 633 nm, by axis, ε is −0.84 + 49i across c and 4.4 + 28i along c. Depending on the polarisation, it reflects 67% across c and 57% along c, a contrast of 10 points.", "The absorption of a small sphere of it in water has no strong, clear peak between 0.5 and 5 eV, but rises to 50 μm² per μm³ by 5 eV. The sphere's plasmon needs ε₁ near −3.5 and a small ε₂.", "From 1.93 eV to 2.39 eV, ε₁ is negative for one polarisation and positive for another, and that is the widest of several such stretches. But to count as hyperbolic it has to be larger in size than ε₂ in both, and no such range is 0.05 eV wide. Within that stretch it comes nearest at 2.08 eV, where ε is −5.7 + 48i across c and 3.7 + 33i along c."]}, "run_times": {"this_property": ["r²SCAN single point with independent-particle optics (4 atoms, 1,008 k-points, 252-point k-mesh for the optics, 72 bands, k·p interpolation between the k-points): 43 s on 4 vCPUs (AMD EPYC)."]}}